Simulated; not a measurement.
{"formula": "Ca2AsPO7", "space_group": "Cm", "property": "band gap under pressure", "method": {"name": "r²SCAN, from cells of slightly less and more volume with the shape and atoms relaxed, at 0 K", "program": "dft", "known_error": "In our tests of r²SCAN on nine mostly stiff crystals without moments, the gap's dE/d ln V was on average 1.0 eV from the measured one and its dE/dP 7 meV per GPa, though a soft crystal's error per GPa can be many times that."}, "notes": ["The remaining notes are on the crystal's structure and ground state.", "The gap in r²SCAN is typically 20 to 30% too narrow, by our tests."], "values": {"gap_slope_with_pressure_meV_per_GPa": 59.0, "gap_slope_with_log_volume_eV": -4.94, "least_direct_gap_slope_with_log_volume_eV": -4.95, "hydrostatic_bulk_modulus_GPa": 83.7}, "structure": {"cell": {"a": 6.946, "b": 9.217, "c": 4.781, "beta": 100.84}, "sites": [["Ca", "4b", 0, 0.1928, 0], ["As", "2a", 0.2847, 0, 0.5874], ["P", "2a", 0.7253, 0, 0.4142], ["O", "2a", 0.148, 0, 0.2635], ["O", "2a", 0.5294, 0, 0.5433], ["O", "2a", 0.8857, 0, 0.6808], ["O", "4b", 0.2276, 0.363, 0.2344], ["O", "4b", 0.2668, 0.1523, 0.7683]], "relaxed_in": "r²SCAN", "starting_structure": "a calculated one from the Open Quantum Materials Database"}, "ground_state": {"method": "r²SCAN", "program": "dft", "energy_above_hull_meV_per_atom": 25, "band_gap_eV": 4.99, "magnetic_order": "none"}, "notes_on_the_results": {"notes": ["With 2% less and more volume (steps of 0.02 in ln V), and the shape and atoms relaxed, the pressure changes by +1.72 and −1.63 GPa, which is a bulk modulus of 83.7 GPa. Each 1% of volume changes a by 0.30%, b by 0.43% and c by 0.32%, and the angles too.", "The r²SCAN gap changes by +95 meV when squeezed and by −102 meV when stretched, so dE/d ln V is −4.94 eV and dE/dP is 59.0 meV per GPa.", "The least direct gap changes by +98 meV when squeezed and by −100 meV when stretched, so its dE/d ln V is −4.95 eV and its dE/dP is 59.1 meV per GPa."]}, "run_times": {"this_property": ["r²SCAN relaxation in a fixed cell, 7 runs (11 atoms, 288 k-points): from 11 s (1 step) to 31 s (6 steps) on 16 vCPUs (AMD EPYC), summing to 2.8 min.", "r²SCAN single point with band energies, 3 runs (11 atoms, 75 k-points): from 10 s (bands at 74 k-points) to 10 s (bands at 66 k-points) on 4 vCPUs (AMD EPYC), summing to 30 s.", "Together these used 46 vCPU-minutes."]}}